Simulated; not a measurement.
{"formula": "Sm2Ti2O5S2", "space_group": "I4/mmm", "property": "point defect", "of": {"defect": "interstitial H"}, "method": {"name": "HSE06 supercell at one k-point, with the atoms held where r²SCAN left them after a search in PBEsol, and corrected for its size", "program": "VASP 6.6.1, with our DFT code for the band gap and the permittivities, and pydefect 0.10.1 for the correction", "known_error": "Hydrogen's levels were 0.09 eV from measured ones on average in eight semiconductors."}, "notes": ["Charges from +1 to −1 were calculated, in a supercell of 99 atoms whose images lie 11.4 Å apart. There, at one mean-value k-point, away from Γ, VASP relaxed twelve defect structures with PBEsol, and then, with r²SCAN, the best at each charge that the defect held. A relaxation stops, often at its first step in the second functional, once it is predicted to gain under 4 meV more in the first or 8 meV in the second, and that gain is counted. One that runs out of steps may have up to 50 meV left. The size correction (after Kumagai and Oba) uses a static permittivity of 24 to 59 by axis.", "Only its likeliest places were calculated, so a lower one may have been missed. Only the nearest neighbours are listed, so longer bonds may be left out.", "A shallow level's depth isn't the hybrid's own, since the model takes its mass and permittivity from the study in r²SCAN.", "The remaining notes are on the crystal's structure and ground state.", "Sm is calculated as trivalent, with its 4f electrons held in the core, so their moment and levels are left out. Its PAW file is pslibrary's, regenerated with an added f projector that was set by agreement with VASP.", "Sm's empty 4f level may really lie below the conduction band, and narrow the gap.", "The gap in r²SCAN is typically 20 to 30% too narrow, by our tests."], "structure": {"cell": {"a": 3.816, "c": 23.136}, "sites": [["Sm", "4e", 0, 0, 0.3344], ["Ti", "4e", 0, 0, 0.0776], ["O", "2a", 0, 0, 0], ["O", "8g", 0, 0.5, 0.0972], ["S", "4e", 0, 0, 0.2038]], "relaxed_in": "r²SCAN", "starting_structure": "a measured one from the Crystallography Open Database"}, "values": {"host_band_gap_eV": 1.98, "stable_charges": [1, 0], "transition_levels": [{"charges": "+1/0", "above_valence_band_eV": 1.98, "below_conduction_band_eV": 0.0, "kind": "shallow donor"}]}, "ground_state": {"method": "r²SCAN", "program": "our DFT code", "energy_above_hull_meV_per_atom": 0, "magnetic_order_without_4f_moments": "none"}, "notes_on_the_results": {"notes": ["VASP then ran HSE06 on two of the defect's structures and on the perfect cell, with the atoms held. Those are the states that were stable in r²SCAN or might become so, and the hybrid hasn't tested any other charge. The valence-band top is the perfect cell's highest level, moved by r²SCAN's step from its k-point to the true top, and the gap of 2.0 eV is HSE06's by our DFT code. The 4f electrons of Sm are held in the core, so any band edge, level or trapping that they would bring is left out.", "As the Fermi level rises through the gap, the defect's charge goes from +1 to 0. (+1/0) is shallow: no deeper state of its electron was found, and a hydrogen-like model with a calculated band mass of 0.88 free-electron masses binds it by under 0.01 eV. No negative state was found to be stable in the gap (though the crossing (+1/−1) lies only 0.10 eV inside the conduction band).", "Counting from the valence-band top, the study from r²SCAN's energies, in the same gap, has (+1/−1) at 1.90 eV.", "At a charge of +1, it has 1 O at 0.98 Å."]}, "run_times": {"this_property": ["Our DFT code, r²SCAN single point (11 atoms, 49 k-points): 6 s on 4 vCPUs (AMD EPYC).", "Our DFT code, HSE06 single point with band energies (11 atoms, 147 k-points, bands at 1 k-point): 1.9 min on 16 vCPUs (AMD EPYC).", "Our DFT code, r²SCAN single point with band energies (11 atoms, 144 k-points, bands at 4 k-points): 11 s on 4 vCPUs (AMD EPYC).", "Our DFT code, r²SCAN DFPT Γ-point phonons, permittivity and Born charges with their ground state (11 atoms, 128 k-points, 512-point k-mesh for the field's response in a reduced basis, 1,536-point k-mesh for the sum of the electric susceptibility): 7.8 min on 16 vCPUs (AMD EPYC).", "pydefect, finite-size charge corrections, 15 runs: 2 to 3 s each on 4 vCPUs, summing to 32 s.", "Its runs, timed or not, include those on the perfect crystal, and the semilocal search for the defect's structures."]}}